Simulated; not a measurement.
{"formula": "Sr7Os4O19", "space_group": "C2/m", "property": "phonon spectrum", "method": {"name": "harmonic phonons by finite displacements in r²SCAN", "program": "The DFT code for the forces and phonopy 4.13 for the interpolation, with our own scripts for the force constants and sums", "known_error": "In our tests on crystals that r²SCAN makes magnetic metals, the highest optical frequency at Γ, without any longitudinal shift, was typically 4% from the measured one and at worst 19% (12 crystals), but it gave a stable ferromagnet (hcp Co) a large imaginary mode in two programs."}, "notes": ["The force constants are from frozen waves at 6 distinct wavevectors, on a superlattice that is at least 11 Å across. The softest waves were calculated again with more k-points.", "The electrons are smeared by 0.15 eV, which weakens any anomaly that comes from the Fermi surface.", "The sums over the modes are given whether or not the crystal survives to each temperature, and leave out anharmonicity, thermal expansion, the electrons' part and the spins' part.", "The k-points can move a metal's low modes far: in our tests a denser mesh raised one by half in one metal, and made a large imaginary one real in another.", "The spectrum is that of this magnetic state, and weak moments that the real metal lacks could hide an instability.", "An instability that the Fermi surface causes between the calculated wavevectors could be missed, as could a weak one to a uniform strain.", "The Debye temperature is that of a Debye spectrum with the same mean frequency, and can lie far from the usual one, which rests on the sound waves.", "The dispersion's lines are in the reciprocal axes of the conventional cell, and run from Γ up to the wave that doubles the primitive cell. A point with * is interpolated, which is least sure for the lowest branches, and can make a real mode imaginary.", "Wavevectors q are in the reciprocal axes of the conventional cell.", "The values leave out spin–orbit coupling.", "The remaining notes are on the crystal's structure and ground state.", "Without a U, r²SCAN can turn an insulating oxide or halide with moments into a metal.", "The magnetic orders were compared without spin–orbit coupling, which is strong on Os, and can change which is lowest.", "r²SCAN can give a metal moments that are too large, or that the real one lacks, and can choose the wrong order."], "caution": "Some of these results are doubtful; see the notes after them.", "structure": {"cell": {"a": 13.645, "b": 5.569, "c": 10.387, "beta": 98.66}, "sites": [["Sr", "2a", 0, 0, 0], ["Sr", "4i", 0.0832, 0, 0.6674], ["Sr", "4i", 0.2934, 0, 0.9113], ["Sr", "4i", 0.3606, 0, 0.5448], ["Os", "4i", 0.1695, 0, 0.2822], ["Os", "4i", 0.4654, 0, 0.1771], ["O", "2b", 0, 0.5, 0], ["O", "4i", 0.103, 0, 0.4316], ["O", "4i", 0.1981, 0, 0.1175], ["O", "4i", 0.4535, 0, 0.3552], ["O", "8j", 0.0709, 0.2541, 0.2158], ["O", "8j", 0.1263, 0.2542, 0.8753], ["O", "8j", 0.2428, 0.2614, 0.6518]], "relaxed_in": "r²SCAN", "starting_structure": "a calculated one from the Materials Cloud three-dimensional crystals database, as copied in the data set Massive Atomic Diversity"}, "values": {"has_imaginary_modes": false, "highest_frequency_cm-1": 786, "optical_frequencies_at_gamma_cm-1": [43, 67, 75, 77, 82, 88, 89, 95, 97, 99, 104, 104, 106, 111, 113, 117, 117, 120, 124, 126, 129, 133, 137, 138, 140, 141, 148, 152, 160, 163, 165, 179, 179, 188, 195, 205, 222, 223, 225, 256, 269, 276, 282, 285, 296, 300, 308, 316, 317, 331, 335, 346, 353, 353, 355, 357, 361, 368, 378, 387, 406, 411, 411, 413, 420, 425, 434, 442, 547, 565, 586, 601, 606, 623, 624, 630, 643, 643, 649, 655, 656, 669, 686, 702, 722, 765, 786], "frequencies_at_zone_boundary_cm-1": {"q = (1, 0, 1/2)": [28, 45, 57, 62, 67, 72, 84, 85, 86, 90, 93, 94, 95, 100, 108, 110, 114, 116, 117, 118, 122, 122, 125, 128, 135, 136, 141, 144, 148, 152, 153, 158, 167, 169, 175, 178, 179, 191, 219, 220, 226, 234, 258, 260, 262, 273, 276, 290, 298, 302, 309, 323, 341, 342, 351, 357, 358, 360, 361, 362, 370, 383, 394, 397, 400, 408, 415, 415, 418, 433, 439, 548, 579, 586, 601, 612, 614, 628, 632, 641, 643, 644, 645, 664, 676, 686, 706, 726, 754, 782], "q = (1, 0, 0)": [29, 48, 61, 64, 70, 73, 75, 80, 87, 92, 94, 98, 99, 102, 105, 109, 112, 114, 117, 119, 123, 124, 125, 128, 134, 137, 145, 145, 149, 150, 153, 161, 162, 166, 174, 176, 182, 188, 217, 220, 231, 238, 257, 262, 264, 276, 278, 287, 292, 302, 303, 331, 338, 339, 351, 353, 360, 361, 361, 366, 374, 384, 389, 398, 403, 405, 413, 419, 420, 429, 446, 543, 571, 581, 602, 602, 615, 632, 634, 636, 643, 646, 648, 661, 681, 682, 708, 734, 748, 781], "q = (0, 0, 1/2)": [34, 42, 47, 48, 55, 65, 73, 75, 78, 88, 93, 94, 94, 103, 107, 107, 109, 112, 117, 122, 124, 124, 127, 129, 129, 132, 137, 141, 142, 144, 151, 162, 169, 172, 173, 177, 184, 199, 214, 220, 227, 236, 239, 271, 279, 282, 286, 295, 295, 310, 314, 324, 325, 337, 347, 349, 355, 356, 357, 361, 369, 374, 394, 405, 409, 410, 419, 419, 420, 435, 440, 542, 582, 590, 601, 610, 621, 622, 631, 634, 646, 649, 656, 658, 665, 686, 703, 716, 777, 778], "q = (1/2, 1/2, 0)": [64, 69, 71, 78, 79, 83, 88, 89, 91, 95, 98, 99, 101, 103, 110, 112, 112, 117, 117, 119, 122, 125, 126, 134, 135, 140, 149, 149, 154, 154, 157, 164, 170, 174, 175, 190, 205, 221, 226, 235, 239, 241, 250, 257, 267, 267, 279, 285, 287, 303, 316, 335, 337, 342, 346, 348, 352, 355, 358, 366, 376, 382, 392, 392, 401, 411, 422, 426, 430, 434, 442, 538, 573, 592, 597, 615, 626, 635, 636, 641, 648, 648, 666, 672, 684, 686, 714, 715, 735, 744], "q = (1/2, 1/2, 1/2)": [70, 72, 75, 75, 80, 81, 86, 87, 90, 94, 95, 98, 99, 107, 107, 107, 111, 115, 115, 119, 122, 123, 127, 132, 144, 144, 146, 153, 154, 163, 164, 165, 165, 168, 176, 186, 200, 222, 225, 232, 243, 245, 250, 257, 263, 270, 274, 285, 289, 303, 314, 337, 340, 344, 346, 348, 351, 353, 357, 364, 375, 381, 389, 394, 405, 417, 422, 422, 432, 432, 438, 538, 577, 594, 596, 617, 629, 632, 635, 639, 648, 649, 664, 673, 684, 688, 705, 712, 740, 747]}, "dispersion_cm-1": {"(ζ, 0, 0)": {"ζ = 0": [0, 0, 0, 43, 67, 75, 77, 82, 88, 89, 95, 97, 99, 104, 104, 106, 111, 113, 117, 117, 120, 124, 126, 129, 133, 137, 138, 140, 141, 148, 152, 160, 163, 165, 179, 179, 188, 195, 205, 222, 223, 225, 256, 269, 276, 282, 285, 296, 300, 308, 316, 317, 331, 335, 346, 353, 353, 355, 357, 361, 368, 378, 387, 406, 411, 411, 413, 420, 425, 434, 442, 547, 565, 586, 601, 606, 623, 624, 630, 643, 643, 649, 655, 656, 669, 686, 702, 722, 765, 786], "ζ = 1/2*": [21, 37, 57, 59, 62, 72, 74, 83, 89, 90, 91, 95, 98, 100, 102, 108, 113, 114, 118, 119, 122, 122, 123, 129, 131, 141, 141, 144, 144, 149, 153, 156, 166, 166, 176, 177, 184, 192, 213, 221, 227, 232, 254, 266, 270, 278, 282, 294, 295, 304, 310, 326, 333, 338, 349, 352, 358, 358, 360, 362, 371, 381, 389, 404, 404, 409, 413, 420, 421, 431, 445, 545, 568, 583, 602, 604, 619, 626, 632, 642, 644, 646, 652, 658, 674, 686, 705, 725, 760, 783], "ζ = 1": [29, 48, 61, 64, 70, 73, 75, 80, 87, 92, 94, 98, 99, 102, 105, 109, 112, 114, 117, 119, 123, 124, 125, 128, 134, 137, 145, 145, 149, 150, 153, 161, 162, 166, 174, 176, 182, 188, 217, 220, 231, 238, 257, 262, 264, 276, 278, 287, 292, 302, 303, 331, 338, 339, 351, 353, 360, 361, 361, 366, 374, 384, 389, 398, 403, 405, 413, 419, 420, 429, 446, 543, 571, 581, 602, 602, 615, 632, 634, 636, 643, 646, 648, 661, 681, 682, 708, 734, 748, 781]}, "(0, ζ, 0)": {"ζ = 0": [0, 0, 0, 43, 67, 75, 77, 82, 88, 89, 95, 97, 99, 104, 104, 106, 111, 113, 117, 117, 120, 124, 126, 129, 133, 137, 138, 140, 141, 148, 152, 160, 163, 165, 179, 179, 188, 195, 205, 222, 223, 225, 256, 269, 276, 282, 285, 296, 300, 308, 316, 317, 331, 335, 346, 353, 353, 355, 357, 361, 368, 378, 387, 406, 411, 411, 413, 420, 425, 434, 442, 547, 565, 586, 601, 606, 623, 624, 630, 643, 643, 649, 655, 656, 669, 686, 702, 722, 765, 786], "ζ = 1/2*": [64, 71, 74, 78, 80, 87, 87, 89, 91, 93, 96, 98, 103, 105, 109, 110, 112, 114, 114, 118, 120, 124, 132, 132, 137, 140, 149, 152, 152, 156, 156, 162, 169, 175, 175, 189, 204, 222, 227, 233, 243, 243, 245, 256, 266, 270, 275, 283, 291, 304, 315, 337, 339, 340, 345, 346, 352, 354, 358, 366, 375, 382, 392, 394, 400, 416, 421, 423, 431, 433, 442, 538, 573, 589, 603, 615, 631, 633, 634, 637, 647, 649, 668, 669, 685, 687, 708, 720, 735, 744], "ζ = 1": [29, 48, 61, 64, 70, 73, 75, 80, 87, 92, 94, 98, 99, 102, 105, 109, 112, 114, 117, 119, 123, 124, 125, 128, 134, 137, 145, 145, 149, 150, 153, 161, 162, 166, 174, 176, 182, 188, 217, 220, 231, 238, 257, 262, 264, 276, 278, 287, 292, 302, 303, 331, 338, 339, 351, 353, 360, 361, 361, 366, 374, 384, 389, 398, 403, 405, 413, 419, 420, 429, 446, 543, 571, 581, 602, 602, 615, 632, 634, 636, 643, 646, 648, 661, 681, 682, 708, 734, 748, 781]}, "(0, 0, ζ)": {"ζ = 0": [0, 0, 0, 43, 67, 75, 77, 82, 88, 89, 95, 97, 99, 104, 104, 106, 111, 113, 117, 117, 120, 124, 126, 129, 133, 137, 138, 140, 141, 148, 152, 160, 163, 165, 179, 179, 188, 195, 205, 222, 223, 225, 256, 269, 276, 282, 285, 296, 300, 308, 316, 317, 331, 335, 346, 353, 353, 355, 357, 361, 368, 378, 387, 406, 411, 411, 413, 420, 425, 434, 442, 547, 565, 586, 601, 606, 623, 624, 630, 643, 643, 649, 655, 656, 669, 686, 702, 722, 765, 786], "ζ = 1/4*": [21, 25, 42, 44, 61, 67, 69, 80, 86, 89, 92, 94, 101, 104, 107, 110, 110, 114, 116, 120, 120, 124, 125, 128, 131, 133, 136, 140, 142, 149, 153, 162, 163, 169, 178, 178, 186, 197, 210, 221, 225, 228, 250, 270, 279, 280, 286, 296, 298, 309, 314, 320, 329, 336, 347, 350, 355, 356, 357, 361, 369, 375, 391, 405, 409, 411, 415, 420, 423, 435, 441, 544, 575, 588, 601, 609, 621, 623, 631, 638, 647, 647, 656, 657, 667, 686, 702, 719, 769, 783], "ζ = 1/2": [34, 42, 47, 48, 55, 65, 73, 75, 78, 88, 93, 94, 94, 103, 107, 107, 109, 112, 117, 122, 124, 124, 127, 129, 129, 132, 137, 141, 142, 144, 151, 162, 169, 172, 173, 177, 184, 199, 214, 220, 227, 236, 239, 271, 279, 282, 286, 295, 295, 310, 314, 324, 325, 337, 347, 349, 355, 356, 357, 361, 369, 374, 394, 405, 409, 410, 419, 419, 420, 435, 440, 542, 582, 590, 601, 610, 621, 622, 631, 634, 646, 649, 656, 658, 665, 686, 703, 716, 777, 778]}}, "density_of_states": {"bin_width_cm-1": 40, "percent_of_modes": [0, 6, 16, 12, 7, 4, 6, 5, 8, 6, 7, 1, 0, 1, 3, 6, 6, 3, 2, 1]}, "mean_frequency_cm-1": 312, "mean_frequency_by_element_cm-1": {"Sr": 122, "Os": 196, "O": 406}, "debye_temperature_of_the_mean_frequency_K": 598, "widest_gap_cm-1": 91, "branch_groups": [{"branches": 71, "range_cm-1": [0, 446], "kinetic_energy_percent": {"O": 55, "Sr": 30, "Os": 16}}, {"branches": 1, "range_cm-1": [537, 548], "kinetic_energy_percent": {"O": 98}}, {"branches": 18, "range_cm-1": [563, 786], "kinetic_energy_percent": {"O": 95}}], "zero_point_energy_meV_per_atom": 57.9, "vibrational_free_energy_meV_per_atom": {"50 K": 58, "100 K": 55, "200 K": 43, "298 K": 22, "600 K": -79, "1000 K": -269}, "vibrational_entropy_J_per_K_mol_atoms": {"50 K": 2.2, "100 K": 7.2, "200 K": 16.5, "298 K": 23.9, "600 K": 39.2, "1000 K": 51.5}, "isochoric_heat_capacity_J_per_K_mol_atoms": {"50 K": 4.6, "100 K": 10.2, "200 K": 16.7, "298 K": 20.0, "600 K": 23.4, "1000 K": 24.4}, "isochoric_specific_heat_at_298_K_J_per_g_K": 0.358, "mean_on_site_force_constant_N_per_m": {"Sr": 89, "Os": 697, "O": 190}, "rms_displacement_along_one_axis_at_298_K_Å": {"Sr": 0.091, "Os": 0.061, "O": 0.102}, "rms_displacement_along_one_axis_at_0_K_Å": {"Sr": 0.042, "Os": 0.027, "O": 0.061}, "rms_displacement_by_axis_at_298_K_Å": {"Sr": {"a": 0.09, "b": 0.097, "c": 0.085}, "Os": {"a": 0.059, "b": 0.063, "c": 0.06}, "O": {"a": 0.097, "b": 0.109, "c": 0.099}}}, "ground_state": {"method": "r²SCAN", "program": "dft", "energy_above_hull_meV_per_atom": 0, "magnetic_order": "antiferromagnetic"}, "notes_on_the_results": {"notes": ["The zone's boundary is listed only where a wave doubles the cell. The softest mode there has 52% of its kinetic energy on O and 40% on Os, and moves the atoms mostly along b. O moves furthest.", "It's calculated as a metal, without LO–TO splitting, so if the real crystal has a gap, the top of each band of modes may be too low.", "The forces are those of its calculated antiferromagnetic order at 0 K.", "The remaining notes are on the crystal's structure and ground state.", "Against the structure on which the magnetic orders were first compared, the lowest one's relaxation shifts atoms by up to 0.05 Å."]}, "run_times": {"this_property": ["r²SCAN single point, 324 runs (spin-polarised): from 93 s (60 atoms, 60 k-points) to 27 min (120 atoms, 60 k-points) on 16 vCPUs, summing to 38 h.", "phonopy, phonon spectrum and thermal properties from given force constants (30 atoms): 4 s on 4 vCPUs (AMD EPYC).", "phonopy, phonon density of states from given force constants (30 atoms): 3 s on 4 vCPUs (AMD EPYC).", "phonopy, phonon dispersion from given force constants (30 atoms): 3 s on 4 vCPUs (AMD EPYC).", "Together these used 605 vCPU-hours."]}}